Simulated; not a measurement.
{"film": "amorphous In–Ga–Zn oxide (In:Ga:Zn = 3:1:1)", "defect": "one H in an oxygen vacancy", "method": "Plane-wave PAW DFT in VASP 6.6.1, with the potentials In_d, Ga_d_GW, Zn, O and H, at 450 eV, in a periodic amorphous cell of about 72 metal atoms, made self-consistent at the one k-point (¼, ¼, ¼). Each run begins with a rough one in PBEsol, which in a charged cell gives a BRMIX warning, as it starts from neutral atoms. Every run is a single point at a structure that r²SCAN relaxed in our DFT code, in a cell that a learned potential had quenched. A defect's structure is a minimum from a search about one site. It needn't be the lowest there, nor its charge the stable one. The cell has one defect for about 100 O, and a uniform background cancels any charge. Its O are matched to the perfect film's by the least movement, which also names any vacant site, and a distance from the defect is from the nearest of that site and its H. r²SCAN and LAK are meta-GGAs, and HSE06 is a screened hybrid. A shift is a core electron's binding energy, as XPS sees it, less its element's mean in the perfect cell. An initial-state shift has no hole, and is that of the depth of r²SCAN's 1s level, for the metals too. A shift with the hole comes from the cost in total energy of taking an electron from one atom's O 1s, In 3d, Ga 2p or Zn 2p shell and out of the cell, while the valence electrons relax, without spin, and the atoms and the other core electrons are held. That cost less the 1s level's depth is set against its mean over eight O, or two atoms of that metal, drawn at random from the perfect cell, and the difference is added to the initial-state shift. A defect's cell is aligned with the perfect one on the levels of the half of the atoms that lie furthest from the defect. The atoms described are any hydroxyl's O, the nearest metal to any H on metal and, where electrons are trapped, the nearby metal or pair of metals whose spheres gain most s electrons in r²SCAN. Beside an H, those must also match the metals that hold the electrons in our DFT code. If that leaves no O or no metal, the most changed one is added, which is that within 4 Å whose 1s level the defect moves most, up or down. In, Ga and Zn count as bonded to O within 2.65, 2.35 and 2.5 Å, and to H within 2.45, 2.2 and 2.25, and H to O within 1.3.", "film's_making": "The film is modelled by 8 cubic, periodic and stoichiometric cells of 168 atoms, with no surface and no hydrogen of their own. A learned potential cooled each from a melt, at 10 K/ps from 1,900 to 700 K, at no pressure. r²SCAN relaxed the cells to zero pressure, though a cube keeps a shear stress of about 1 GPa, and aged them: it put a vacancy (neutral, and +2) or a proton at each O, or a hydride beside each metal atom, relaxed, undid that and relaxed again, and kept any form that was over 0.04 eV lower with no O–O or metal–metal bond. A wider search can still find lower ones. A sputtered or ALD film isn't made so, and its structure may differ.", "known_errors": "An initial-state shift can have the wrong sign beside a defect: in our first 450 or so defects, r²SCAN's hole added 0.4 to 1.0 eV at a hydroxyl, and took 0.3 to 1.0 eV from a metal with trapped electrons, 0.2 ± 0.1 from a hydride's metal and 0.1 ± 0.2 from an O beside a vacancy. Beside a charged defect that was alone, with no free carriers, the shifts would be roughly 0.2 eV higher for each positive charge and lower for each negative one, which can be 100% of them, and that isn't added. The few drawn atoms leave the zero of the shifts with a hole unsure by about 0.04 eV, or 8% of a shift of 0.5 eV. In five defects' cells, a cutoff of 600 eV or four k-points moved r²SCAN's shifts by at most 0.01 eV, or 2% of their mean size. Between gases, such shifts were within about 5% of those of PySCF with all electrons, though each metal had only two or three gases. No larger cell was tried, and no second code has repeated a film.", "lab_check": "Against hydroxyls' measured O 1s shifts in eight crystalline hydroxides and oxyhydroxides, r²SCAN's were 14% (0.16 eV) off on average, mostly too small, which passes our bar of 25%. LAK's and HSE06's were 12% off. In amorphous InGaZnO₄, ZnGa₂O₄ and ZnAl₂O₄, seven separations of O 1s from a metal's line, less the same in that metal's own oxide, were 92% (0.23 eV) off in r²SCAN, which misses that bar, though the sources themselves scatter by 0.1 to 0.3 eV. The shifts of metal–metal bonds in GaSe and InSe had the right sign and were 33% too small, but are too few for a test. No shift at a vacancy or a hydride was checked.", "series": "XPS shifts: single H atoms in oxygen vacancies in amorphous In–Ga–Zn oxide (In:Ga:Zn = 3:1:1)", "cell": {"name": "cell 8, site 108, from a later search", "atoms_with_no_defect": "In42 Ga14 Zn14 O98", "side_Å": 12.97, "film's_density_g/cm³": 6.27}, "charge": "−1", "hydrogen_is": "H on metal", "metals_about_the_vacant_site_in_the_perfect_film": "In2Zn2", "atoms_within_4_Å_of_the_defect_or_described_below,_by_their_numbers_in_this_cell,_xyz_in_Å": "the vacant site: 0.33 0.14 -1.88; H 167: 0.00 0.00 0.00; Zn 56: 0.37 0.80 1.37; Zn 65: 1.19 1.54 -1.63; In 38: -0.97 -1.36 -0.59; In 22: 1.91 -0.74 -2.53; Zn 66: -1.25 0.98 -3.24; O 108: 0.32 2.34 0.06; O 134: -2.06 -0.11 -1.91; O 114: 2.27 0.06 1.12; O 129: 0.42 2.38 -3.25; O 72: 0.90 -2.31 -0.93; O 85: -1.24 -1.89 1.42; O 98: -2.31 1.28 0.74; O 154: -0.22 0.00 -4.64; O 73: -0.61 0.61 3.03; In 9: 2.33 -2.16 0.65; O 117: 2.87 0.74 -3.96; O 104: 2.89 2.42 -1.00; In 10: -1.62 3.20 0.24; O 81: 3.74 -1.03 -1.17; O 149: 2.32 -2.62 -3.29; In 29: 0.94 1.67 -5.21; In 17: -3.63 0.87 -0.92; In 12: -1.13 -1.39 3.44; O 97: -2.24 -3.09 -0.87; In 20: 3.91 0.80 -0.17", "about_this_form": ["In r²SCAN this form's highest filled level lies over the conduction edge or within 0.3 eV of it, so in a larger cell the band may take its electrons.", "Its H is bonded as at charge +1, and metals nearby trap the two further electrons. Except in Ga-rich films with no In, such forms nearly always lie over their site's form at +1 in HSE06, even with the Fermi level at the conduction edge."], "atoms": [{"line": "O 1s of atom 85", "is": "the most changed O within 4 Å", "neighbours_(and_how_many_O_each_metal_has)": "In at 2.04 Å (5 O), In at 2.08 Å (6 O), In at 2.10 Å (4 O)", "from_the_defect_Å": 2.67, "in_the_perfect_film": "In at 2.08 Å (5 O), In at 2.12 Å (5 O), In at 2.13 Å (6 O)", "moved_from_there_Å": 0.3, "initial-state_shift_in_r²SCAN_eV": -0.54, "of_which_the_change_from_the_perfect_film_eV": -0.36, "shift_with_the_hole_eV": {"r²SCAN": -0.57, "LAK": -0.57, "HSE06": -0.57}}, {"line": "Zn 2p of atom 56", "is": "the nearest metal to an H on metal", "neighbours": "O at 1.93, 2.02 and 2.06 Å; H at 1.63 Å; nearest metal Zn at 3.20 Å", "from_the_defect_Å": 1.63, "in_the_perfect_film": "O at 1.89, 1.93 and 1.96 Å; nearest metal Ga at 3.12 Å", "moved_from_there_Å": 0.24, "initial-state_shift_in_r²SCAN_eV": 0.43, "of_which_the_change_from_the_perfect_film_eV": -0.39, "shift_with_the_hole_eV": {"r²SCAN": 0.18, "LAK": 0.14, "HSE06": 0.14}}, {"line": "In 3d of atom 22", "is": "a metal with a share of the trapped electrons", "neighbours": "O at 2.07, 2.27, 2.30 and 2.46 Å; nearest metal Zn at 2.55 Å", "from_the_defect_Å": 1.92, "in_the_perfect_film": "O at 2.03, 2.09, 2.09, 2.21 and 2.35 Å; nearest metal Zn at 3.01 Å", "moved_from_there_Å": 0.21, "s_electrons_gained_in_r²SCAN": 0.2, "initial-state_shift_in_r²SCAN_eV": -0.03, "of_which_the_change_from_the_perfect_film_eV": -0.18, "shift_with_the_hole_eV": {"r²SCAN": -0.61, "LAK": -0.63, "HSE06": -0.72}}, {"line": "Zn 2p of atom 65", "is": "a metal with a share of the trapped electrons", "neighbours": "O at 1.98, 2.02 and 2.06 Å; nearest metal In at 2.55 Å", "from_the_defect_Å": 1.66, "in_the_perfect_film": "O at 1.91, 1.93, 1.95 and 2.09 Å; nearest metal In at 2.81 Å", "moved_from_there_Å": 0.32, "s_electrons_gained_in_r²SCAN": 0.05, "initial-state_shift_in_r²SCAN_eV": 0.61, "of_which_the_change_from_the_perfect_film_eV": 0.38, "shift_with_the_hole_eV": {"r²SCAN": -0.09, "LAK": -0.17, "HSE06": -0.19}}], "other_atoms_within_4_Å": {"columns": "the atom (and its neighbours), its distance from the defect in Å, its initial-state shift in r²SCAN, and the change in that from the perfect film, in eV", "rows": ["In 38 (4 O and 1 H, was 5 O) 1.77 -0.19 -0.36", "Zn 66 (4 O) 2.24 0.23 -0.10", "O 108 (In2Zn2) 2.36 0.08 -0.17", "O 134 (In2Zn) 2.40 -0.05 0.03", "O 114 (In2GaZn) 2.53 0.22 -0.26", "O 129 (In2Zn2, was In2Zn) 2.62 0.08 0.26", "O 72 (In4) 2.65 -0.07 -0.18", "O 98 (In3) 2.74 -0.19 -0.17", "O 154 (InGaZn) 2.81 -0.04 -0.04", "O 73 (In2Zn) 3.15 -0.08 -0.10", "In 9 (6 O) 3.24 0.07 -0.01", "O 117 (In2Zn2, was InZn2) 3.33 -0.26 -0.08", "O 104 (In2Zn2) 3.54 -0.27 -0.17", "In 10 (5 O) 3.59 0.10 -0.09", "O 81 (In3Ga) 3.68 0.24 -0.28", "O 149 (In3) 3.69 -0.22 -0.15", "In 29 (6 O, was 5 O) 3.71 0.05 0.08", "In 17 (5 O) 3.84 -0.31 0.07", "In 12 (6 O) 3.88 0.21 -0.09", "O 97 (In3Zn) 3.91 0.44 -0.01", "In 20 (5 O) 3.99 0.15 -0.16"]}, "initial-state_shifts_in_r²SCAN_of_the_cell's_97_O": {"mean_change_from_the_perfect_film_of_the_14_within_4_Å_eV": -0.12, "greatest_eV": {"here": 0.95, "at_the_same_sites_in_the_perfect_film": 0.95}, "number_over_+0.8_eV": {"here": 2, "at_the_same_sites_in_the_perfect_film": 2}}, "rough_addition_to_the_shifts_beside_the_defect_if_it_were_alone,_with_no_background_or_free_carriers,_as_a_point_charge_in_the_film's_calculated_static_permittivity_eV": -0.19, "mean_seconds_for_one_hole_on_16_vCPUs,_with_the_last_two_starting_from_r²SCAN's_orbitals": {"the start in PBEsol": 304, "r²SCAN": 465, "LAK": 566, "HSE06": 3100}, "run_times": ["r²SCAN ground state, with core levels and field gradients, in VASP, 2 runs (168 atoms): 494 to 690 s each on 16 vCPUs (AMD EPYC).", "single points with a core hole in r²SCAN, then LAK, then HSE06, in VASP, 4 runs (168 atoms): 3,608 to 5,048 s each on 16 vCPUs (AMD EPYC, Intel Xeon).", "LAK ground state, with core levels and field gradients, in VASP (168 atoms): 1,116 s on 16 vCPUs (AMD EPYC).", "HSE06 ground state, with core levels and field gradients, in VASP (168 atoms): 3,950 s on 16 vCPUs (AMD EPYC)."]}